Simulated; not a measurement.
{"fragment": "CO", "formula": "CO", "face": "Mo₅Si₃(110)", "about": "Part of a network of reactions for the thermal atomic layer deposition of Mo5Si3 on itself. The slab was cut from the crystal at rev-vdW-DF2's lattice (a = 9.661, c = 4.905 Å), and is 6.8 Å thick, with its lowest 39% of atoms held and Si outermost. In rev-vdW-DF2 it had the lowest surface energy of 18 endings of 3 low-index faces that aren't polar, each in its smallest cell, at chemical potentials midway between those of the film's equilibria with its two neighbouring solids. In rev-vdW-DF2's tests of this slab with Cl, CO and an adatom, a finer k-mesh than the energies' moved an energy of adsorption by up to 0.01 eV (0.7%), a wider cell (where the site was the same) by 0.010 eV (0.5%), and more held layers by 0.11 eV (5.8%), where the percentages are of those energies' mean size.", "method": "Plane-wave PAW DFT. rev-vdW-DF2 made the structures and vibrations, from starts that learned potentials proposed, and r²SCAN+rVV10, optB88-vdW and RPBE are single points on those structures. optB88-vdW is close kin to rev-vdW-DF2, so their agreement shows little, and RPBE has no dispersion, so it binds large fragments too weakly. A star marks what is adsorbed. Each fragment is alone in its cell on a clean face, where a film that grows is crowded and rough. Energies are electronic, with no zero-point energy unless they say so. The slab is Mo30Si24, with its lowest 21 atoms held, in a cell of 1.01 nm² by 22.5 Å, with a dipole correction. Its k-mesh is 2×2 shifted for structures and 3×3 for energies, which are extrapolated from a Gaussian smearing of 0.2 eV. Each energy had a search for lower electronic states. rev-vdW-DF2's also tested for a magnet, and the other methods have spin only where it found one. Free molecules and solids were relaxed in rev-vdW-DF2 too, in cells and meshes of their own, and each method has one cutoff for them and the slab. Atoms count as bonded within 1.22 times the sum of their covalent radii plus 0.1 Å, and hollows of different stacking aren't told apart. Wavenumbers are with the slab held still, so by the reduced mass the stretch of a bond to one of its atoms is too low, by up to about half where that atom is much the lighter.", "search": "The learned potential PET-MAD relaxed 40 starts, which were made by docking it at random sites. It then tried 16 changes to the lowest. Another learned potential relaxed 48 more starts. DFT relaxed 2 of the proposed structures.", "known_errors": ["Against 9 binding energies of H, O and small molecules on Ru, Rh and Ir, derived from measurements, the mean absolute error was 0.33 eV (29% of the mean size) in rev-vdW-DF2, 0.49 (43%) in r²SCAN+rVV10, 0.33 (29%) in optB88-vdW and 0.29 (25%) in RPBE. In rev-vdW-DF2, all of them were too strong. RPBE's error is mostly that of NH₃ and two alkanes, which it binds too weakly or not at all. In rev-vdW-DF2, 7 differences between them of over 0.2 eV (0.61 on average) were 25% off, and 100% had the right sign. So rev-vdW-DF2 missed our pass mark (0.2 eV and 25%, with differences under 50% off and 85% right in sign). Trends between faces are barely tested. No measured case had a halogen, a precursor or a large ligand, or was on Mo or a compound.", "A random 75 early fragments were searched again, about three times as hard and from another seed. In rev-vdW-DF2 that found a state over 0.1 eV lower (3% of a mean formation energy) in 6 of them, by at most 0.8 eV. The larger ones among them had had about 50 to 65 starts on PET-MAD, where later ones have 112."], "adsorption_energy_eV": {"reaction": "CO(g) → CO*", "rev-vdW-DF2": -1.63, "r²SCAN+rVV10": -1.72, "optB88-vdW": -1.61, "RPBE": -1.22, "range": "0.50 eV, 32% of their mean size (0.11 eV without RPBE)", "signs": "agree"}, "formation_energy_eV": {"reaction": "CH4(g) + H2O(g) → CO* + 3 H2(g)", "rev-vdW-DF2": 1.12, "r²SCAN+rVV10": 1.36, "optB88-vdW": 1.02, "RPBE": 1.5, "range": "0.48 eV, 38% of their mean size (0.34 eV without RPBE)", "signs": "agree"}, "desorption": {"about": "Whole, by detailed balance with an ideal gas, assuming that every collision sticks with no barrier, on 15 sites a nm². It may react sooner. The adsorbate's atoms vibrate harmonically on a rigid slab, with imaginary modes and those under 50 cm⁻¹ raised to that, which understates the entropy of what is loosely bound.", "°C": [200, 300, 400], "rev-vdW-DF2_zero_point_change_on_adsorbing_eV": 0.07, "free_energy_of_adsorption_at_10_Pa_eV": {"rev-vdW-DF2": [-0.48, -0.25, -0.03], "r²SCAN+rVV10": [-0.56, -0.33, -0.11], "optB88-vdW": [-0.46, -0.23, 0.0], "RPBE": [-0.07, 0.16, 0.39]}, "log10_rate_constant_per_s": {"rev-vdW-DF2": [-1.0, 1.9, 3.9], "r²SCAN+rVV10": [-1.8, 1.2, 3.3], "optB88-vdW": [-0.7, 2.1, 4.1], "RPBE": [3.4, 5.5, 7.0], "range": [5.2, 4.3, 3.7], "range_without_RPBE": [1.1, 0.9, 0.8]}}, "in_rev-vdW-DF2": {"bonded": "C to 1 Mo", "bonds_to_the_slab_Å": {"C1–Mo(s)": [2.0]}, "own_bonds_Å": {"C1–O2": 1.17}, "bader_charge_e": -0.42, "bader_charges_e": {"C1": 0.67, "O2": -1.1}, "work_function_eV": {"clean": 4.92, "with_it": 5.09}, "d_band_centre_of_the_bonded_atoms_when_clean_eV": -0.32, "largest_move_of_a_slab_atom_Å": 0.21, "wavenumbers_cm-1": "60 72 355 412 415 1894", "poses_and_their_eV_above_it_on_the_structures_mesh": [["C to 1 Mo", 0.0], ["C to 1 Mo and 2 Si; O to 1 Mo", 0.95]], "structure_Å": "C1 0.00 0.00 0.98; O2 -0.27 -0.30 2.08; Mo(s) 0.60 0.66 -0.81"}, "run_times": ["a search for a fragment's poses with the learned potential PET-MAD (56 atoms): 142 s on 16 vCPUs (AMD EPYC).", "relaxations with a learned potential, and not DFT (56 atoms): 5 s on one shared H100.", "rev-vdW-DF2 relaxation of a slab, 3 runs (54 to 56 atoms): 20 to 88 s each on 16 vCPUs (AMD EPYC, Intel Xeon).", "rev-vdW-DF2 single point on a slab, with a search for lower electronic states, 3 runs (54 to 56 atoms): 14 to 184 s each on 16 vCPUs (AMD EPYC, Intel Xeon).", "r²SCAN+rVV10 single point on a slab, with a search for lower electronic states, 2 runs (54 to 56 atoms): 105 to 107 s each on 16 vCPUs (Intel Xeon).", "optB88-vdW single point on a slab, with a search for lower electronic states, 2 runs (54 to 56 atoms): 19 to 29 s each on 16 vCPUs (AMD EPYC).", "RPBE single point on a slab, with a search for lower electronic states, 2 runs (54 to 56 atoms): 16 to 35 s each on 16 vCPUs (AMD EPYC).", "rev-vdW-DF2 force constants of an adsorbate by finite differences in the DFT code (56 atoms): 103 s on 16 vCPUs (AMD EPYC)."]}